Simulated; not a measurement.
{"formula": "C15H12N2O", "space_group": "P-1", "property": "spin–orbit splittings at the band edges", "method": {"name": "r²SCAN with spin–orbit coupling", "program": "dft", "known_error": "In our tests on 11 semiconductors with no atom heavier than tellurium, r²SCAN's split-off energies were typically 5% under the measured ones (in Carrier and Wei, arXiv:cond-mat/0403409), while its gaps are usually too narrow, and its spin splittings have had only one test against measurement (Sakano et al., arXiv:1205.3005)."}, "notes": ["The bands, and so the gap, were made self-consistent with spin–orbit coupling, with no atom moved.", "The crystal has an inversion, which with time reversal keeps every level twofold, so no band's spins are split.", "Coordinates of k are in the reciprocal axes of the conventional cell.", "The remaining notes are on the crystal's structure and ground state.", "In a crystal of molecules, the gap in r²SCAN+rVV10 was typically 35 to 45% narrower than by G₀W₀ in our tests."], "structure": {"cell": {"a": 5.172, "b": 9.121, "c": 12.584, "alpha": 74.31, "beta": 81.65, "gamma": 88.85}, "sites": [["C", "2i", 0.0171, 0.4958, 0.3274], ["C", "2i", 0.0389, 0.6884, 0.7749], ["C", "2i", 0.0999, 0.4304, 0.2391], ["C", "2i", 0.1457, 0.9342, 0.1806], ["C", "2i", 0.2041, 0.8673, 0.0933], ["C", "2i", 0.2035, 0.5596, 0.598], ["C", "2i", 0.2652, 0.7474, 0.6998], ["C", "2i", 0.3063, 0.9063, 0.2628], ["C", "2i", 0.3084, 0.1487, 0.4501], ["C", "2i", 0.3474, 0.6823, 0.6099], ["C", "2i", 0.3924, 0.0856, 0.3589], ["C", "2i", 0.4189, 0.7735, 0.0874], ["C", "2i", 0.4289, 0.2555, 0.8266], ["C", "2i", 0.4804, 0.7046, 0.9915], ["C", "2i", 0.4833, 0.1897, 0.7385], ["H", "2i", -0.0234, 0.7397, 0.8424], ["H", "2i", -0.0249, 1.004, 0.1871], ["H", "2i", 0.1289, 0.5902, 0.336], ["H", "2i", 0.0785, 0.8869, 0.029], ["H", "2i", 0.1345, 0.103, 0.5086], ["H", "2i", 0.2764, 0.474, 0.1822], ["H", "2i", 0.2708, 0.5096, 0.5302], ["H", "2i", 0.2644, 0.331, 0.8281], ["H", "2i", 0.316, 0.6354, 0.985], ["H", "2i", 0.3497, 0.3682, 0.9992], ["H", "2i", 0.3669, 0.2137, 0.671], ["H", "2i", 0.4814, 0.2072, 0.0877], ["O", "2i", 0.2395, 0.9711, 0.352], ["N", "2i", 0.4012, 0.8657, 0.7139], ["N", "2i", 0.4351, 0.262, 0.4648]], "relaxed_in": "r²SCAN+rVV10", "starting_structure": "a measured one from the Crystallography Open Database"}, "values": {"r²SCAN_gap_without_the_coupling_eV": 2.73, "r²SCAN_gap_with_the_coupling_eV": 2.73, "valence_top_at": "near k = (0.04, 0.29, −0.08)", "conduction_bottom_at": "near k = (0.5, 0.17, 0.5)", "valence_spin_splitting_meV": 0, "valence_spin_splitting_coefficient_α_eV_Å": 0, "conduction_spin_splitting_meV": 0, "conduction_spin_splitting_coefficient_α_eV_Å": 0}, "ground_state": {"method": "r²SCAN+rVV10", "program": "dft", "energy_above_hull_meV_per_atom": 209, "magnetic_order": "none"}, "notes_on_the_results": {"notes": ["Without the coupling, neither edge is a threefold level that lies clear of the other bands, so no split-off energy is given."]}, "run_times": {"this_property": ["r²SCAN single point, 2 runs (60 atoms): 6 s (20 k-points) and 26 s (84 k-points) on 16 vCPUs.", "r²SCAN single point with band energies, 2 runs (60 atoms, 20 k-points): 14 s (bands at 81 k-points) and 18 s (bands at 61 k-points) on 16 vCPUs.", "r²SCAN+SOC single point with band energies (60 atoms, 20 k-points, with a search for the band edges over many further k-points): 23 s on 16 vCPUs (AMD EPYC).", "Together these used 23 vCPU-minutes."]}}